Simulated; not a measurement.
{"formula": "Ba2ZnGe2O7", "space_group": "P-42_1m", "property": "Seebeck coefficient against doping and temperature", "of": {"carriers": "electrons"}, "method": {"name": "Boltzmann equation at a constant relaxation time, on HSE06's bands with spin–orbit coupling", "program": "The DFT code and BoltzTraP2 26.3.1", "known_error": "In our only tests with gaps over 1 eV in r²SCAN, on three oxides and TiCoSb, whose gaps reach 2.2 eV, it fell short of all 14 measured coefficients, typically by a third. Our tests had bands that were fitted to HSE06's levels at fewer k-points. Our checks add no k-points between the lines that a note describes, so a value can occasionally be off by several times what they show, above all where many bands cross near an edge, as in a supercell."}, "notes": ["Each mass is that of one parabolic band with as many electrons and the same conductivity or Seebeck coefficient.", "The values without an axis are for grains of all orientations side by side.", "While one sign of carrier conducts, the coefficient depends on how the relaxation time changes with energy, and not on its length. The second set of values has scattering in proportion to the density of states, which in doped crystals missed measurements by more, nearly always falling short, and sometimes had the wrong sign.", "The highest power factor is sought among the dopings of 10¹⁷ to 10²¹ per cm³ that give the coefficient the carriers' own sign, and leave the Fermi level within 0.5 eV of the gap.", "Doping only moves the Fermi level in the static crystal's bands, which is crude at 10²¹ per cm³. Phonon drag and polarons are left out, and whether the crystal can be so doped or so heated isn't calculated.", "The remaining notes are on the crystal's structure and ground state.", "The gap in r²SCAN is typically 20 to 30% too narrow, by our tests."], "caution": "Some of these results are doubtful; see the notes after them.", "values": {"net_doping_per_cm3": [1e+18, 1e+19, 1e+20, 1e+21], "seebeck_coefficient_microvolt_per_K": {"300 K": [-373, -186, -55, null], "600 K": [-463, -269, -103, null], "900 K": [-517, -321, -142, null]}, "seebeck_coefficient_with_scattering_by_density_of_states_microvolt_per_K": {"300 K": [-328, -146, -33, null], "600 K": [-416, -223, -69, null], "900 K": [-467, -272, -100, null]}, "seebeck_coefficient_by_axis_microvolt_per_K": {"a": {"300 K": [-373, -186, -55, null], "600 K": [-464, -269, -104, null], "900 K": [-517, -321, -143, null]}, "c": {"300 K": [-373, -185, -55, null], "600 K": [-463, -268, -103, null], "900 K": [-516, -320, -141, null]}}, "conductivity_over_relaxation_time_1e18_per_ohm_m_s": {"300 K": [0.071, 0.7, 6.6, null], "600 K": [0.069, 0.68, 6.5, null], "900 K": [0.067, 0.66, 6.4, null]}, "conductivity_over_relaxation_time_by_axis_1e18_per_ohm_m_s": {"a": {"300 K": [0.073, 0.73, 6.9, null], "600 K": [0.071, 0.71, 6.8, null], "900 K": [0.069, 0.69, 6.7, null]}, "c": {"300 K": [0.065, 0.65, 6.1, null], "600 K": [0.063, 0.63, 6.0, null], "900 K": [0.061, 0.61, 5.8, null]}}, "fermi_level_above_the_conduction_band_bottom_eV": {"300 K": [-0.04, 0.03, 0.19, null], "600 K": [-0.15, -0.02, 0.18, null], "900 K": [-0.27, -0.09, 0.16, null]}, "conductivity_mass_in_electron_masses": {"300 K": [0.4, 0.4, 0.43, null], "600 K": [0.41, 0.41, 0.43, null], "900 K": [0.42, 0.43, 0.44, null]}, "seebeck_mass_in_electron_masses": {"300 K": [0.39, 0.39, 0.4, null], "600 K": [0.4, 0.4, 0.4, null], "900 K": [0.4, 0.4, 0.41, null]}, "highest_power_factor_over_relaxation_time_1e10_W_per_m_K2_s": {"300 K": 2.6, "600 K": 7.2, "900 K": 13}, "doping_at_that_power_factor_per_cm3": {"300 K": 2e+19, "600 K": 6e+19, "900 K": 1e+20}, "seebeck_coefficient_at_that_power_factor_microvolt_per_K": {"300 K": -132, "600 K": -133, "900 K": -135}, "gap_of_these_bands_eV": 5.04}, "structure": {"cell": {"a": 8.364, "c": 5.574}, "sites": [["Ba", "4e", 0.1652, 0.6652, 0.4924], ["Zn", "2a", 0, 0, 0], ["Ge", "4e", 0.3587, 0.8587, 0.0387], ["O", "2c", 0, 0.5, 0.8421], ["O", "4e", 0.3614, 0.8614, 0.7295], ["O", "8f", 0.0798, 0.183, 0.8134]], "relaxed_in": "r²SCAN", "starting_structure": "a calculated one from the Materials Project"}, "ground_state": {"method": "r²SCAN", "program": "dft", "energy_above_hull_meV_per_atom": 0, "magnetic_order": "none"}, "notes_on_the_results": {"notes": ["HSE06's levels were calculated at every k-point. A rough fit to them, from r²SCAN's bands, served only to choose the first of those k-points.", "The bands have a gap of 5.04 eV.", "Within 0.3 eV of their bottom, the conduction bands have minima at Γ (one valley).", "The sums count the calculated bands' states within 1.2 eV of the band edges, with BoltzTraP2's limit on the Fermi function's argument (fd._FD_XMAX) set to 60. For the second set, our script finds the mean squared velocity at each energy in bins of 0.005 meV, on up to eight randomly shifted k-meshes.", "BoltzTraP2 interpolated the bands from 229 k-points that symmetry leaves distinct, and misses further points near the edges by about 2 meV. The crystal's lattice planes lie up to 8.4 Å apart, so each k-point near a band edge was put on a line of 20 across the zone, at right angles to those planes. As a check, the sums were repeated with lines of half as many, with other random shifts. That changes the given tables of Seebeck coefficients and conductivities by 2% or less, with a coefficient's size taken as at least 86 μV/K and at most 500.", "A null Seebeck coefficient at one doping is where the Fermi level would lie over 0.5 eV beyond the gap, which wasn't calculated."]}, "run_times": {"this_property": ["r²SCAN+SOC single point with band energies, 5 runs (24 atoms, 24 k-points): from 20 s (bands at 4 k-points) to 84 s (bands at 57 k-points) on 16 vCPUs (AMD EPYC), summing to 3.2 min.", "Gaussian-process model of a hybrid's correction to the bands, 4 runs: 1 to 2 s each on 4 vCPUs, summing to 7 s.", "HSE06+SOC single point with band energies, 4 runs (24 atoms, 8 k-points, light settings): from 2.3 min to 2.6 min (both of those: bands at 9 k-points) on 32 vCPUs (AMD EPYC), summing to 9.9 min.", "HSE06+SOC single point with band energies, 5 runs (24 atoms, 8 k-points, light settings): from 14 min (bands at 43 k-points) to 36 min (bands at 61 k-points) on 32 vCPUs (Intel Xeon), summing to 2.0 h.", "BoltzTraP2, band interpolation and Boltzmann transport, 2 runs (24 atoms, 42 bands): 53 s (229 irreducible k-points) and 56 s (125 irreducible k-points) on 4 vCPUs (AMD EPYC).", "BoltzTraP2, band interpolation and search for valleys (24 atoms, 42 bands, 46 irreducible k-points): 3 s on 4 vCPUs (AMD EPYC).", "Together these used 70 vCPU-hours."]}}